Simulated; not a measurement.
{"formula": "ZnTa2O6", "space_group": "Pbcn", "property": "spin–orbit splittings at the band edges", "method": {"name": "r²SCAN with spin–orbit coupling", "program": "dft", "known_error": "In our tests on 11 semiconductors with no atom heavier than tellurium, r²SCAN's split-off energies were typically 5% under the measured ones (in Carrier and Wei, arXiv:cond-mat/0403409), while its gaps are usually too narrow, and its spin splittings have had only one test against measurement (Sakano et al., arXiv:1205.3005)."}, "notes": ["The bands, and so the gap, were made self-consistent with spin–orbit coupling, with no atom moved.", "The crystal has an inversion, which with time reversal keeps every level twofold, so no band's spins are split.", "Coordinates of k are in the reciprocal axes of the conventional cell.", "The remaining notes are on the crystal's structure and ground state.", "In a wide-gap oxide of Ti, V, Nb, Ta, Mo or W, the gap in r²SCAN is typically 0 to 15% below the measured edge of absorption, by our tests."], "structure": {"cell": {"a": 4.707, "b": 17.119, "c": 5.059}, "sites": [["Zn", "4c", 0, 0.1022, 0.25], ["Ta", "4c", 0, 0.444, 0.25], ["Ta", "4c", 0, 0.7802, 0.25], ["O", "8d", 0.2188, 0.4646, 0.5719], ["O", "8d", 0.2299, 0.1286, 0.5987], ["O", "8d", 0.239, 0.2106, 0.0738]], "relaxed_in": "r²SCAN", "starting_structure": "a measured one from the Crystallography Open Database"}, "values": {"r²SCAN_gap_without_the_coupling_eV": 3.53, "r²SCAN_gap_with_the_coupling_eV": 3.44, "valence_top_at": "near k = (0, 0, 0.16)", "conduction_bottom_at": "near k = (0, 0, 0.4)", "valence_spin_splitting_meV": 0, "valence_spin_splitting_coefficient_α_eV_Å": 0, "conduction_spin_splitting_meV": 0, "conduction_spin_splitting_coefficient_α_eV_Å": 0}, "measured": ["Measured: band gap 4.36 eV."], "ground_state": {"method": "r²SCAN", "program": "dft", "energy_above_hull_meV_per_atom": 0, "magnetic_order": "none"}, "notes_on_the_results": {"notes": ["Without the coupling, neither edge is a threefold level that lies clear of the other bands, so no split-off energy is given."]}, "run_times": {"this_property": ["r²SCAN+SOC single point with band energies (36 atoms, 24 k-points, with a search for the band edges): 36 min on 16 vCPUs (Intel Xeon)."]}}